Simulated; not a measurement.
{"formula": "Sr5Se7", "space_group": "P-1", "property": "relaxed structure and formation energy", "method": {"name": "r²SCAN+rVV10", "program": "dft"}, "notes": ["A learned potential took the relaxation's first steps, and DFT finished it. No distortion of lower symmetry was looked for, except any that an order of spins or orbitals brings, so the crystal may be unstable against one.", "The hull is built from a list of measured and predicted phases of these elements, in the same method. Most of those were relaxed by a learned potential and then loosely by DFT, which in a few left the potential's cell as it was.", "A label such as Sr1 counts that element's sites, in the structure's order.", "The formation energy is relative to fcc Sr (ferromagnetic in r²SCAN+rVV10, unlike the real metal; the moments lower that metal by about 8 meV per Sr atom) and trigonal Se.", "Our list of phases has no other structure of this formula, so none was compared.", "The gap in r²SCAN+rVV10 is typically 20 to 30% too narrow, by our tests."], "structure": {"cell": {"a": 4.536, "b": 8.583, "c": 10.202, "alpha": 84.48, "beta": 76.47, "gamma": 77.69}, "sites": [["Sr", "1a", 0, 0, 0], ["Sr", "2i", 0.0318, 0.2476, 0.5854], ["Sr", "2i", 0.3081, 0.5711, 0.8193], ["Se", "1h", 0.5, 0.5, 0.5], ["Se", "2i", 0.1223, 0.6612, 0.125], ["Se", "2i", 0.3299, 0.1635, 0.1624], ["Se", "2i", 0.3999, 0.0128, 0.3681]], "relaxed_in": "r²SCAN+rVV10", "before_relaxation": {"source": "a calculated one from the Alexandria database", "space_group": "P-1", "cell": {"a": 4.587, "b": 8.685, "c": 10.297, "alpha": 84.56, "beta": 77.34, "gamma": 77.32}, "sites": [["Sr", "1a", 0, 0, 0], ["Sr", "2i", 0.033, 0.249, 0.5863], ["Sr", "2i", 0.3039, 0.5705, 0.8209], ["Se", "1h", 0.5, 0.5, 0.5], ["Se", "2i", 0.1225, 0.6607, 0.1248], ["Se", "2i", 0.3392, 0.1618, 0.1629], ["Se", "2i", 0.3927, 0.0119, 0.3729]]}}, "values": {"formation_energy_eV_per_atom": -1.869, "energy_above_hull_meV_per_atom": 121, "cohesive_energy_eV_per_atom": 4.25, "band_gap_eV": 1.87, "gap_is_direct": false, "least_direct_gap_eV": 1.98, "density_g_per_cm3": 4.37, "volume_Å3_per_atom": 31.4, "magnetic_order": "none", "dimensions_of_bonding": 3, "is_polar": false, "nearest_neighbours_Å": {"Se–Se": 2.41, "Sr–Se": 3.01}, "neighbours": {"Sr1 and Sr2": "6 Se at 3.01 to 3.27 Å", "Sr3": "6 Se at 3.01 to 3.26 Å [SrSe₆ octahedron, angles 74 to 103°]", "Se1": "6 Sr (2 at 3.11, 2 at 3.25 and 2 at 3.27 Å)", "Se2": "5 Sr at 3.01 to 3.16 Å", "Se3": "1 Se at 2.41 Å and 4 Sr at 3.08 to 3.26 Å", "Se4": "1 Se at 2.41 Å and 3 Sr (1 at 3.08, 1 at 3.13 and 1 at 3.21 Å)"}, "lowest_mixture_of_other_formulas": [{"formula": "SrSe", "space_group": "Fm-3m", "share_of_atoms": 0.833, "formation_energy_eV_per_atom": -2.388, "structure_is_from": "the Materials Project"}, {"formula": "Se", "share_of_atoms": 0.167}], "energy_above_that_mixture_meV_per_atom": 121}, "notes_on_the_results": {"notes": ["Through its 6 Se, Sr1 shares faces with 2 Sr, edges with 2 Sr, and corners with 10 Sr (Sr–Se–Sr 97 to 151°). Through its 6 Se, Sr2 shares edges with 7 Sr, and corners with 6 Sr (Sr–Se–Sr 96 to 180°). Through its 6 Se, Sr3 shares a face with 1 Sr, edges with 6 Sr, and corners with 8 Sr (Sr–Se–Sr 96 to 180°).", "No moments survive from a start with parallel spins.", "The band gap is indirect, from a point near k = (−0.14, 0.32, 0.29) to the zone-boundary point k = (0.5, 0.5, 0.5). The least direct gap lies at Γ. Here k is in the reciprocal axes of the conventional cell."], "on_the_method": {"known_error": "On compounds with a large volume per atom in our tests, it missed measured formation enthalpies by 0.06 eV per atom and volumes by 1.7% on average. Its competing phases and elements may have used any of our builds. Put on one zero, their energies agreed within 0.13 meV per atom in nine of ten, but about one magnetic run in fifty ended in another state."}}, "run_times": {"relaxation_and_ground_state": ["The learned potential PET-MAD, first guess at the structure, which DFT may not use (12 atoms): 10 s on 4 vCPUs (AMD EPYC).", "r²SCAN+rVV10 single point, 2 runs (12 atoms): 9 s (30 k-points, spin-polarised) and 13 s (126 k-points) on 16 vCPUs (AMD EPYC).", "r²SCAN+rVV10 relaxation (12 atoms, 30 k-points, 6 steps): 12 s on 16 vCPUs (AMD EPYC).", "r²SCAN+rVV10 single point with band energies, 3 runs (12 atoms, 36 k-points): from 10 s (bands at 30 k-points) to 17 s (bands at 66 k-points) on 16 vCPUs (AMD EPYC), summing to 43 s.", "Together these used 21 vCPU-minutes."]}}